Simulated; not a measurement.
{"formula": "Cs2Cu2ThSe4", "space_group": "C2/m", "property": "electric field gradients and quadrupole couplings", "method": {"name": "r²SCAN+rVV10", "program": "dft", "known_error": "In our tests on 74 crystals, 83 quadrupole couplings of various elements lay typically 10% from the measured ones, and within 25% four times in five, though small ones can be far off."}, "notes": ["The gradients are for atoms at rest. Vzz is the tensor's principal value of largest size. A coupling is the size of eQVzz/h, for the isotope's tabulated quadrupole moment Q (Stone, IAEA, INDC(NDS)-0833, 2021). A site's number counts its element's sites in the structure's order.", "Spin–orbit coupling is left out, which can move the gradients at and beside Th. In our tests it moved some heavy elements' by next to nothing, and Bi's in Bi₂Se₃ by over half.", "We haven't compared a gradient at Th with measurement, so the known error doesn't cover it.", "The remaining notes are on the crystal's structure and ground state.", "r²SCAN+rVV10 puts Cu's and Ag's filled d levels too high, so such a compound's gap is typically 0.6 to 1.1 eV too narrow, and can close."], "caution": "Some of these results are doubtful; see the notes after them.", "values": {"sites": {"Cs": {"Vzz_1e21_V_per_m2": -8.25, "asymmetry": 0.02, "isotope": "133Cs", "quadrupole_coupling_size_MHz": 0.684, "highest_NQR_line_MHz": 0.147}, "Cu": {"Vzz_1e21_V_per_m2": -1.4, "asymmetry": 0.91, "Vzz_axis": "along b", "isotope": "63Cu", "quadrupole_coupling_size_MHz": 7.46, "highest_NQR_line_MHz": 4.22}, "Th": {"Vzz_1e21_V_per_m2": 11.2, "asymmetry": 0.52, "isotope": "229Th", "quadrupole_coupling_size_MHz": 846, "highest_NQR_line_MHz": 242}, "Se1": {"Vzz_1e21_V_per_m2": -10.3, "asymmetry": 0.24}, "Se2": {"Vzz_1e21_V_per_m2": 9.01, "asymmetry": 0.03}}}, "structure": {"cell": {"a": 15.228, "b": 4.202, "c": 8.364, "beta": 108.24}, "sites": [["Cs", "4i", 0.1411, 0, 0.5622], ["Cu", "4i", 0.3236, 0, 0.0156], ["Th", "2a", 0, 0, 0], ["Se", "4i", 0.1985, 0, 0.1548], ["Se", "4i", 0.4779, 0, 0.2285]], "relaxed_in": "r²SCAN+rVV10", "starting_structure": "a calculated one from the Alexandria database"}, "ground_state": {"method": "r²SCAN+rVV10", "program": "dft", "energy_above_hull_meV_per_atom": 0, "magnetic_order": "none"}, "notes_on_the_results": {"notes": ["By Löwdin's projections, Cu's d orbitals hold 9.81 electrons, and dxy + dx²−y² − (dxz + dyz)/2 − dz² is −0.01, with z along the axis of Vzz. These counts move charge from anions to cations, so they compare only between sites with like neighbours, and to about 0.03 electron. A positive imbalance makes Vzz more positive, but uneven p orbitals, which aren't counted, often outweigh it.", "Where the asymmetry is near 1, Vzz's sign and axis say little."]}, "run_times": {"this_property": ["r²SCAN+rVV10 single point with electric field gradients (9 atoms, 160 k-points): 28 s on 4 vCPUs (Intel Xeon).", "r²SCAN+rVV10 single point (9 atoms, 160 k-points): 46 s on 4 vCPUs (Intel Xeon).", "Together these used 4.9 vCPU-minutes."]}}